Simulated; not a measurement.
{"formula": "AgNpTiO6", "space_group": "P-31c", "property": "electric field gradients and quadrupole couplings", "method": {"name": "r²SCAN", "program": "dft", "known_error": "In our tests on 74 crystals, 83 quadrupole couplings of various elements lay typically 10% from the measured ones, and within 25% four times in five, though small ones can be far off."}, "notes": ["The gradients are for atoms at rest. Vzz is the tensor's principal value of largest size. A coupling is the size of eQVzz/h, for the isotope's tabulated quadrupole moment Q (Stone, IAEA, INDC(NDS)-0833, 2021).", "Spin–orbit coupling is left out, which can move the gradients at and beside Np. In our tests it moved some heavy elements' by next to nothing, and Bi's in Bi₂Se₃ by over half.", "The remaining notes are on the crystal's structure and ground state.", "Where empty 5f levels set the gap, that in r²SCAN can be far narrower than a hybrid functional's, and we haven't tested it against measurement.", "With spin–orbit coupling a gap in r²SCAN is usually too narrow, so it needn't be nearer the real one than the gap without."], "values": {"sites": {"Ag": {"Vzz_1e21_V_per_m2": 0.65, "asymmetry": 0.0}, "Np": {"Vzz_1e21_V_per_m2": null}, "Ti": {"Vzz_1e21_V_per_m2": 1.19, "asymmetry": 0.0, "Vzz_axis": "along c", "isotope": "49Ti", "quadrupole_coupling_size_MHz": 7.11, "highest_NQR_line_MHz": 1.52}, "O": {"Vzz_1e21_V_per_m2": -2.74, "asymmetry": 0.76, "isotope": "17O", "quadrupole_coupling_size_MHz": 1.69, "highest_NQR_line_MHz": 0.466}}}, "structure": {"cell": {"a": 5.372, "c": 9.618}, "sites": [["Ag", "2b", 0, 0, 0], ["Np", "2c", "1/3", "2/3", 0.25], ["Ti", "2d", "2/3", "1/3", 0.25], ["O", "12i", 0.0073, 0.3761, 0.6415]], "relaxed_in": "r²SCAN", "starting_structure": "a calculated one from the Alexandria database"}, "ground_state": {"method": "r²SCAN", "program": "dft", "energy_above_hull_meV_per_atom": 74, "magnetic_order": "none"}, "notes_on_the_results": {"notes": ["In 10²¹ V/m², Vzz comes out as +39.0 (asymmetry 0.00) at Np. That isn't given as a value, since the f shell may be partly filled, and this calculation can't be relied on for which of its orbitals are filled."]}, "run_times": {"this_property": ["r²SCAN single point with electric field gradients (18 atoms, 196 k-points): 27 s on 4 vCPUs (Intel Xeon)."]}}